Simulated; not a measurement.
{"formula": "Y3In3TiTe8", "space_group": "R-3m", "property": "magnetic ground state among collinear orders", "method": {"name": "r²SCAN+rVV10", "program": "dft", "known_error": "On metals with no moment on V to Ni or in an f shell in our tests, it told rightly whether a magnet has a net moment or is an antiferromagnet in 4 of 7, gave moments to 7 of 18 that have no magnetic order, and made weak magnets' moments several times too large. Its competing phases and elements may have used any of our builds. Put on one zero, their energies agreed within 0.13 meV per atom in nine of ten, but about one magnetic run in fifty ended in another state."}, "notes": ["The moments are spins alone, and a site's is that within a sphere whose radius is about 0.4 of its atom's shortest bond.", "The values with spin–orbit coupling rest on a further run, with no atom moved and the spins started along c. All the others leave it out.", "The polarisation is averaged over about 0.1 eV.", "r²SCAN+rVV10 can give a metal moments that are too large, or that the real one lacks, and can choose the wrong order."], "caution": "Some of these results are doubtful; see the notes after them.", "values": {"magnetic_order": "ferromagnetic", "kind_of_order_is_decided_in_this_method": false, "net_moment_μB_per_formula_unit": 0.22, "magnetisation_T": 0.005, "site_moments_μB": {"Ti": [0.64, 0.02]}, "spin_polarisation_at_fermi_level_percent": 56, "with_spin_orbit": {"sizes_of_spin_moments_μB": {"Ti": {"from": 0.12, "to": 0.72}}, "net_spin_moment_μB_per_formula_unit": 0.34}, "without_it_on_the_same_k_points": {"sizes_of_spin_moments_μB": {"Ti": {"from": 0.11, "to": 0.7}}, "net_spin_moment_μB_per_formula_unit": 0.33}, "list_of_orders": [{"order": "spins opposed in 2/3 of the Ti–Ti pairs at 8.54 Å and 2/3 at 9.28 Å (0.6 μB on Ti)", "energy_meV_per_magnetic_atom": -3.7}, {"order": "parallel spins", "energy_meV_per_magnetic_atom": 0}, {"order": "spins opposed in none of the Ti–Ti pairs at 8.54 Å and all at 9.28 Å (0.5 μB on Ti)", "energy_meV_per_magnetic_atom": 1.1}, {"order": "spins opposed in 2/3 of the Ti–Ti pairs at 8.54 Å and 1/3 at 9.28 Å (0.5 μB on Ti)", "energy_meV_per_magnetic_atom": 2.4}]}, "structure": {"cell": {"a": 8.545, "c": 23.567}, "sites": [["Y", "9d", 0.5, 0, 0.5], ["In", "9e", 0.5, 0, 0], ["Ti", "3b", 0, 0, 0.5], ["Te", "6c", 0, 0, 0.2431], ["Te", "18h", 0.1556, 0.8444, 0.5722]], "relaxed_in": "r²SCAN+rVV10", "starting_structure": "a calculated one from the Alexandria database"}, "ground_state": {"method": "r²SCAN+rVV10", "program": "dft", "energy_above_hull_meV_per_atom": 60}, "notes_on_the_results": {"notes": ["By their coarse meshes of k-points, the list's energies can be several meV off.", "The magnetic order is undecided, since the lowest states are too close to rank with confidence. The values are for one of them.", "This is the lowest state found from seven collinear starts. The list's distances and energies, per magnetic atom, are from rougher runs with fewer k-points, on the structure relaxed from parallel spins. With the two compared states relaxed and with the full k-points, none of them lies lower. The list leaves out the state without moments, which lies at +58. The atoms that count as magnetic here are half of the Ti.", "In its magnetic order, a distortion shifts atoms by up to 0.02 Å, which is averaged out in the structure that is given. Before that averaging, half of Ti has 6 Te at 2.88 Å and half has 6 Te at 2.85 Å."]}}